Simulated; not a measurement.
{"formula": "MgHfRhIr", "space_group": "F-43m", "property": "orbital make-up of the electronic states", "method": {"name": "r²SCAN, with Löwdin's projections of the states", "program": "our DFT code", "known_error": "In our tests on 61 crystals, our DFT code and VASP agreed within 0.05 eV on a centre and 1 point on a share nine times in ten, but another choice of orbitals often changes a share by 10 to 60% of itself, and typically moves a centre by 0.1 eV, or by 0.3 for an early metal's d and 0.7 for a metal's p."}, "notes": ["Our DFT code projects the states on free atoms' orbitals, made orthogonal by Löwdin's method, and our own script averages over energy, so counts and shares are approximate.", "A shell's centre is the mean energy of the middle 80% of its filled states, over all its element's atoms, and its marks are the means around their 10% and 90% points. Its count includes its share of the bonds, so a formally empty shell has one too.", "Energies are from the Fermi level, and states are counted down to −12 eV, or −17 for Hf 5d. A shell may have gaps between its marks, so its centre is a mean and needn't be a level. Weight in a distant band can pull a mark far out, and the centre too.", "Densities of states are of both spins, and are converged to about 5%, except beside narrow peaks and in dips. Those at the Fermi level are averaged over about 0.1 eV, so beside a steep edge they take in its tail.", "The rest of the states lies in shells that aren't named, such as most elements' outer s, or in no orbital, as between the atoms. Most metals' empty p shells aren't projected on, so their neighbours' counts and shares take in part of that weight.", "These states are calculated without spin–orbit coupling, which would split Hf 5d and Ir 5d."], "values": {"filled_shells": {"Hf 5d": {"electrons_per_atom": 3.0, "centre_eV": -3.36, "lower_mark_eV": -5.2, "upper_mark_eV": -0.9}, "Rh 4d": {"electrons_per_atom": 8.5, "centre_eV": -3.04, "lower_mark_eV": -4.7, "upper_mark_eV": -1.7}, "Ir 5d": {"electrons_per_atom": 8.2, "centre_eV": -3.19, "lower_mark_eV": -4.7, "upper_mark_eV": -1.8}}, "states_at_the_fermi_level_per_eV_per_atom": 0.14, "mean_states_per_eV_per_atom_in_ranges_from_the_fermi_level": {"−1.5 to 0 eV": 0.35, "−0.3 to 0 eV": 0.097, "0 to 0.3 eV": 0.34, "0 to 1.5 eV": 0.48}, "shares_at_the_fermi_level_percent": {"Rh 4d": 29, "Hf 5d": 29, "Ir 5d": 13, "the rest": 29}, "states_at_the_fermi_level_per_eV_per_atom_of_its_element": {"Hf 5d": 0.16, "Rh 4d": 0.16, "Ir 5d": 0.072}}, "structure": {"cell": {"a": 6.34}, "sites": [["Mg", "4a", 0, 0, 0], ["Hf", "4b", 0.5, 0.5, 0.5], ["Rh", "4c", 0.25, 0.25, 0.25], ["Ir", "4d", 0.75, 0.75, 0.75]], "relaxed_in": "r²SCAN", "starting_structure": "a calculated one from the Open Quantum Materials Database"}, "ground_state": {"method": "r²SCAN", "program": "our DFT code", "energy_above_hull_meV_per_atom": 0, "magnetic_order": "none"}, "notes_on_the_results": {"notes": ["Within 1.5 eV of the Fermi level the density of states, per eV and atom and averaged over about 0.1 eV, is highest (0.66) at +0.35 eV. Within 1.5 eV of the Fermi level it is lowest (0.086) at −0.10 eV."]}, "run_times": {"this_property": ["Our DFT code, r²SCAN single point with density of states (4 atoms, 10×10×10 k-mesh, 18×18×18 k-mesh for the density of states): 24 s on 4 vCPUs (AMD EPYC)."]}}